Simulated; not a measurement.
{"step": "cyclo[C(CHCH3)CHCHCHCH]* → cyclo[C(CHCH2)CHCHCHCH]* + H*", "face": "Rh(100)", "about": "Part of a network of reactions for the thermal atomic layer deposition of Rh on itself. The slab was cut from the crystal at rev-vdW-DF2's lattice (a = 3.811 Å), and is 7.6 Å thick, with its lowest 60% of atoms held. In rev-vdW-DF2 its surface energy is 14% above that of the lowest face that was tried, (111). In rev-vdW-DF2's tests of this slab with Cl, CO and an adatom, a finer k-mesh than the energies' moved an energy of adsorption by up to 0.01 eV (0.6%), a wider cell (where the site was the same) by 0.007 eV (0.4%), and more held layers by 0.02 eV (1.1%), where the percentages are of those energies' mean size.", "method": "Plane-wave PAW DFT in our DFT code. rev-vdW-DF2 made the structures and vibrations, from starts that learned potentials proposed, and r²SCAN+rVV10, optB88-vdW and RPBE are single points on those structures. optB88-vdW is close kin to rev-vdW-DF2, so their agreement shows little, and RPBE has no dispersion, so it binds large fragments too weakly. A star marks what is adsorbed. Each fragment is alone in its cell on a clean face, where a film that grows is crowded and rough. Energies are electronic, with no zero-point energy unless they say so. The slab is Rh80, with its lowest 48 atoms held, in a cell of 1.16 nm² by 25 Å, with a dipole correction. Its k-mesh is 2×2 shifted for structures and 3×3 for energies, which are extrapolated from a Gaussian smearing of 0.2 eV. Each energy had a search for lower electronic states. rev-vdW-DF2's also tested for a magnet, and the other methods have spin only where it found one. Wavenumbers are with the slab held still, so by the reduced mass the stretch of a bond to one of its atoms is too low, by up to about half where that atom is much the lighter. Reactants and products are each at their lowest found, and apart, from runs that aren't among those timed here. Free molecules and solids were relaxed in rev-vdW-DF2 too, in cells and meshes of their own, and each method has one cutoff for them and the slab. Atoms count as bonded within 1.22 times the sum of their covalent radii plus 0.1 Å, and hollows of different stacking aren't told apart.", "search": "The learned potential PET-MAD began 18 scans and 40 guesses with the bonds half made, and refined the lowest, which it also tried at 24 other places. Another learned potential climbed from 32 copies of the lowest tops. DFT tried 2 of the lowest paths, and a lower one may exist. Moves between sites and conformers are taken to be faster than the step. One calculator jumped between all these structures, which is the likely cause of any warning on its trajectory's energy.", "known_errors": ["Against 15 barriers of small molecules on Ru, Rh, Ir and NiAl, derived from measurements (three are those of functionals that match molecular beams, one of them RPBE), the mean absolute error was 0.41 eV (46% of the mean size) in rev-vdW-DF2, 0.50 (55%) in r²SCAN+rVV10, 0.35 (39%) in optB88-vdW and 0.16 (18%) in RPBE. On average rev-vdW-DF2 put the 7 from the gas 0.56 eV (77%) too low, the 5 splittings on the surface 0.29 eV (31%) too low and the 3 recombinations 0.28 eV (22%) too high. In rev-vdW-DF2, 29 differences between them of over 0.2 eV (0.87 on average) were 58% off, and 86% had the right sign. So rev-vdW-DF2 missed our pass mark (0.2 eV and 25%, with differences under 50% off and 85% right in sign). RPBE met it. Trends between faces are barely tested. No measured case had a halogen, a precursor or a large ligand, or was on Mo or a silicide.", "A random 162 steps were searched again on PET-MAD alone, about three times as hard and from another seed. In rev-vdW-DF2 its top was over 0.1 eV lower (about 14% of a typical barrier) in 24, and that much higher in 11. Only 10 of the lower ones were converged saddles that lead to the products, and those were at most 0.5 eV lower.", "As a test of the program alone, VASP made r²SCAN+rVV10 single points on the same structures for 1099 steps of smaller fragments without spin. Its barriers differed from our DFT code's by a mean 0.004 eV (0.6% of their mean size), and by at most 0.03."], "outcome": "The top is a saddle that was converged on DFT's forces, with a negative curvature along its mode. DFT relaxations from its two sides gave the structures before and after it. Those could stop at 0.05 eV/Å, so either may be a shelf and no true minimum.", "top_above_the_reactants_eV": {"rev-vdW-DF2": 0.39, "r²SCAN+rVV10": 0.36, "optB88-vdW": 0.49, "RPBE": 0.58, "range": "0.22 eV, 48% of their mean size (0.13 eV without RPBE)"}, "top_above_the_free_molecule_eV": {"rev-vdW-DF2": -3.63, "r²SCAN+rVV10": -4.21, "optB88-vdW": -3.4, "RPBE": -1.51, "range": "2.70 eV, 85% of their mean size (0.81 eV without RPBE)", "signs": "agree"}, "reaction_energy_eV": {"rev-vdW-DF2": -0.33, "r²SCAN+rVV10": -0.42, "optB88-vdW": -0.26, "RPBE": -0.12, "range": "0.30 eV, 106% of their mean size (0.16 eV without RPBE)", "signs": "agree"}, "rates": {"about": "By transition-state theory, at kT/h over the highest in free energy of the top and the two sides, with no tunnelling, diffusion or count of equivalent paths. Where two fragments meet, a constant is per site, and is to be multiplied by both coverages. The adsorbate's atoms vibrate harmonically on a rigid slab, with imaginary modes and those under 50 cm⁻¹ raised to that, which understates the entropy of what is loosely bound.", "°C": [200, 300, 400], "forward": {"rev-vdW-DF2_zero_point_change_to_the_top_eV": -0.16, "rev-vdW-DF2_prefactor_over_the_top_at_300_°C_per_s": "2.4e+12", "log10_rate_constant_per_s": {"rev-vdW-DF2": [9.8, 10.3, 10.7], "r²SCAN+rVV10": [10.1, 10.6, 10.9], "optB88-vdW": [8.8, 9.5, 9.9], "RPBE": [7.8, 8.7, 9.2], "range": [2.3, 1.9, 1.7], "range_without_RPBE": [1.3, 1.1, 1.0]}}, "backward": {"rev-vdW-DF2_zero_point_change_to_the_top_eV": -0.01, "rev-vdW-DF2_prefactor_over_the_top_at_300_°C_per_s": "4.7e+12", "log10_rate_constant_per_s": {"rev-vdW-DF2": [5.1, 6.4, 7.4], "r²SCAN+rVV10": [4.4, 5.9, 6.9], "optB88-vdW": [4.8, 6.2, 7.2], "RPBE": [5.3, 6.6, 7.6], "range": [0.9, 0.7, 0.7], "range_without_RPBE": [0.7, 0.5, 0.5]}}, "from_the_gas": {"about": "Of an ideal gas that is trapped at every collision, and then either leaves or takes this step, on 15 sites a nm².", "collisions_per_site_and_s_at_10_Pa": [8400.0, 7600.0, 7100.0], "log10_chance_per_collision": {"rev-vdW-DF2": [0.0, 0.0, 0.0], "r²SCAN+rVV10": [0.0, 0.0, 0.0], "optB88-vdW": [0.0, 0.0, 0.0], "RPBE": [0.0, 0.0, 0.0], "range": [0.0, 0.0, 0.0], "range_without_RPBE": [0.0, 0.0, 0.0]}}}, "in_rev-vdW-DF2": {"apart": {"cyclo[C(CHCH3)CHCHCHCH]*": "C to 1 Rh (×6)", "cyclo[C(CHCH2)CHCHCHCH]*": "C to 1 Rh (×7)", "H*": "H to 2 Rh"}, "along_the_path": {"before": {"eV_against_the_top_on_the_structures_mesh": -0.38, "parting_C1–H2_Å": 1.1, "bonded": "C to 1 Rh (×6)"}, "top": {"eV_against_the_top_on_the_structures_mesh": 0.0, "parting_C1–H2_Å": 1.48, "bonded": "C to 1 Rh (×7); H to 2 Rh"}, "after": {"eV_against_the_top_on_the_structures_mesh": -0.72, "parting_C1–H2_Å": 3.48, "bonded": "C to 1 Rh (×7); H to 2 Rh"}}, "at_the_top": {"bonds_to_the_slab_Å": {"C1–Rh(s)": [2.31], "H2–Rh(s)": [1.7, 2.01], "C5–Rh(s)": [2.15], "C7–Rh(s)": [2.21], "C8–Rh(s)": [2.12], "C10–Rh(s)": [2.21], "C12–Rh(s)": [2.3], "C14–Rh(s)": [2.16]}, "own_bonds_Å": {"C1–C5": 1.48, "C5–C7": 1.43, "C7–C8": 1.48, "C8–C10": 1.47, "C10–C12": 1.44, "C7–C14": 1.48, "C12–C14": 1.46}, "bader_charge_e": -0.23, "bader_charges_e": {"C1": -0.1, "C5": -0.07, "C7": -0.07, "C8": -0.1, "C10": -0.09, "C12": -0.09, "C14": -0.1}, "work_function_eV": {"clean": 5.37, "with_it": 4.37}, "d_band_centre_of_the_bonded_atoms_when_clean_eV": -1.69, "largest_move_of_a_slab_atom_Å": 0.13, "wavenumbers_cm-1": "840i 84 115 118 224 291 335 364 379 420 445 570 575 593 627 747 754 759 777 786 825 858 868 960 964 1007 1031 1071 1076 1150 1195 1240 1287 1318 1342 1388 1423 1613 2948 3005 3021 3034 3036 3088 3113", "structure_Å": "C1 0.00 0.00 2.30; H2 0.94 0.55 1.29; H3 -0.80 0.66 2.64; H4 0.88 0.14 2.94; C5 -0.40 -1.41 2.14; H6 -1.43 -1.65 2.43; C7 0.52 -2.50 2.04; C8 2.00 -2.42 2.05; H9 2.50 -1.60 2.58; C10 2.50 -3.79 2.14; H11 3.48 -4.03 2.55; C12 1.39 -4.70 2.15; H13 1.43 -5.72 2.53; C14 0.14 -3.94 2.06; H15 -0.77 -4.26 2.58; Rh(s) -0.29 0.72 0.12; Rh(s) 2.46 0.72 0.00; Rh(s) -0.30 -1.98 0.06; Rh(s) 2.44 -1.98 0.03; Rh(s) 2.47 -4.69 0.13; Rh(s) -0.27 -4.66 0.07"}}, "notes": ["No barrier was sought between the gas and its adsorbed state."], "run_times": ["a search for a fragment's poses with the learned potential PET-MAD (95 atoms): 783 s on 16 vCPUs (AMD EPYC).", "a search for a step's saddles with the learned potential PET-MAD (95 atoms): 908 s on 16 vCPUs (AMD EPYC).", "rev-vdW-DF2 search for a saddle and its ends in our DFT code, with the learned potential PET-MAD choosing the steps (95 atoms): 844 s on 16 vCPUs (AMD EPYC).", "rev-vdW-DF2 relaxation of a slab in our DFT code (80 atoms): 67 s on 16 vCPUs (Intel Xeon).", "rev-vdW-DF2 single point on a slab in our DFT code, with a search for lower electronic states, 3 runs (80 to 95 atoms): 36 to 509 s each on 16 vCPUs (AMD EPYC).", "r²SCAN+rVV10 single point on a slab in our DFT code, with a search for lower electronic states, 2 runs (80 to 95 atoms): 157 to 276 s each on 16 vCPUs (AMD EPYC).", "optB88-vdW single point on a slab in our DFT code, with a search for lower electronic states, 2 runs (80 to 95 atoms): 129 to 139 s each on 16 vCPUs (Intel Xeon).", "RPBE single point on a slab in our DFT code, with a search for lower electronic states, 2 runs (80 to 95 atoms): 51 to 153 s each on 16 vCPUs (AMD EPYC, Intel Xeon).", "searches for saddles and their ends with a learned potential, and not DFT (95 atoms): 22 s on one shared H100.", "rev-vdW-DF2 force constants of an adsorbate by finite differences in our DFT code, 3 runs (95 atoms): 571 to 857 s each on 16 vCPUs (AMD EPYC, Intel Xeon)."]}